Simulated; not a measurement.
{"formula": "Ca5Ga6O14", "space_group": "Cmc2_1", "property": "point defect", "of": {"defect": "Ce on Ca's site", "site": ["Ca", "4a", 0, 0.0268, 0]}, "method": {"name": "r²SCAN supercell at one k-point, searched from several starting structures in PBEsol, corrected for its size, and set against HSE06's band edges", "program": "VASP 6.6.1, with our DFT code for the band edges and the permittivity, and pydefect 0.10.1 for the correction", "known_error": "Levels of a 4f shell weren't checked against measurement, but in r²SCAN Eu's lay 1.1 and 2.9 eV nearer the valence band, in two crystals, than an empirical model of spectra puts them; formation energies were 0.5 eV off for Schottky and Frenkel pairs, nearly all in halides, and a like calculation of neutral oxygen vacancies was 0.8 eV off."}, "notes": ["Where Ce has a partly filled d or f shell, its levels are less sure, since r²SCAN misplaces such a shell. Spin–orbit coupling is left out, though it is strong in the f shell of Ce.", "Only the nearest neighbours are listed, so longer bonds may be left out.", "The remaining notes are on the crystal's structure and ground state.", "The gap in r²SCAN is typically 20 to 30% too narrow, by our tests."], "caution": "Some of these results are doubtful; see the notes after them.", "values": {"stable_charges": null, "transition_levels": null, "formation_energy_with_fermi_level_at_valence_band_top_eV": null, "formation_energy_with_fermi_level_in_mid_gap_eV": null}, "structure": {"cell": {"a": 11.49, "b": 11.269, "c": 10.473}, "sites": [["Ca", "4a", 0, 0.0268, 0], ["Ca", "8b", 0.1427, 0.316, 0.0452], ["Ca", "8b", 0.1586, 0.3999, 0.4974], ["Ga", "4a", 0, 0.1997, 0.3049], ["Ga", "4a", 0, 0.4997, 0.2799], ["Ga", "8b", 0.1437, 0.1453, 0.7371], ["Ga", "8b", 0.244, 0.097, 0.2687], ["O", "4a", 0, 0.1129, 0.6723], ["O", "4a", 0, 0.2005, 0.1314], ["O", "4a", 0, 0.3534, 0.3672], ["O", "4a", 0, 0.4884, 0.1082], ["O", "8b", 0.1253, 0.1245, 0.3794], ["O", "8b", 0.1263, 0.4342, 0.8665], ["O", "8b", 0.1608, 0.1494, 0.9096], ["O", "8b", 0.2138, 0.2781, 0.6626], ["O", "8b", 0.2346, 0.028, 0.654]], "relaxed_in": "r²SCAN", "starting_structure": "a calculated one from the Materials Project"}, "ground_state": {"method": "r²SCAN", "program": "our DFT code", "energy_above_hull_meV_per_atom": 2, "magnetic_order": "none"}, "notes_on_the_results": {"notes": ["Charges from +2 to −4 were calculated, in a supercell of 100 atoms whose images lie 11.3 Å apart. There, at one mean-value k-point, away from Γ, VASP relaxed 33 defect structures with PBEsol, and then, with r²SCAN, the best at each charge that the defect held. A relaxation stops, often at its first step in the second functional, once it is predicted to gain under 4 meV more in the first or 8 meV in the second, and that gain is counted. One that runs out of steps may have up to 50 meV left. The size correction (after Kumagai and Oba) uses a static permittivity of 7.8 to 11.8 by axis. Of three sites it is on the one that is lowest at a charge of +2, by 0.55 and 0.69 eV in PBEsol. Its other charges were started only there, and on another site its levels may differ.", "The band edges are HSE06's, by our DFT code, 4.9 eV apart. Aligned by the mean electrostatic potential, HSE06's valence-band top lies 0.76 eV below r²SCAN's, and its conduction-band bottom 0.34 eV above r²SCAN's, whose gap is 3.81 eV with the supercell's settings. Unless it is said below, a deep level stays put while those edges move, so its depth changes by that edge's shift.", "The defect's levels aren't settled, since at a charge of −2 a run didn't finish or didn't settle.", "The study goes on without counting those runs of the defect, so none of the numbers below is settled. That leaves no calculated state at a charge of −2, though one there may be stable. It may lie far lower, so any formation energy below may be far too high, and any charge beyond those that were calculated is a guess. As the Fermi level rises through the gap, the defect's charge goes from +2 to +1, then −1. (+2/+1) lies 2.22 eV above the valence-band top and 2.69 eV below the conduction-band bottom. (+1/−1) isn't settled: at a charge of 0, a further electron may well be held like the one before it, but this method can't show by how much. Whatever that state's energy, the charges +1 and −1 cross 4.43 eV above the valence-band top and 0.48 eV below the conduction-band bottom, so the donor level is at least that deep. The charge of −1 may not be stable at all, since the state at a charge of 0 may lie lower.", "At a charge of +2, it has 6 O at 2.28 to 2.46 Å, where Ca had 6 O at 2.39 to 2.56 Å. At a charge of +1, with one unpaired electron and 98% of the atoms' spin on one Ce, it has 6 O at 2.40 to 2.56 Å, where Ca had 6 O at 2.39 to 2.56 Å. At a charge of −1, with one unpaired electron and 97% of the atoms' spin on one Ce, it has 7 O at 2.31 to 2.67 Å, where Ca had 6 O at 2.39 to 2.56 Å, and lies 0.4 Å off the site, and one O atom has moved 3.1 Å off its site.", "Formation energy, not settled: −1.13 eV with the Fermi level in mid-gap (−5.80 eV at the valence-band top and 0.36 eV at the conduction-band bottom), under the conditions of growth that favour the defect most, with chemical potentials, counted from the elements at 0 K, of −3.95 eV for Ce and −2.80 eV for Ca, in equilibrium with elemental Ga, solid Ca₃Ga₄O₉ from the Materials Project and solid Ce₁₁O₂₀ from the Materials Project. Where the energy is below zero, the defect would form until it had moved the Fermi level. These energies put the crystal 2 meV per atom above its competing phases of other formulas, which is within the functional's error, so it is taken as level with them, which narrows the chemical potentials' range or fixes them.", "At a charge of +2 the defect can capture an electron from the conduction-band bottom, which frees 2.69 eV. Its luminescence isn't settled, since its levels aren't, so these numbers are only for information. The atoms then move, by 1.7 amu^½ Å in mass-weighted distance, and give 0.96 eV to phonons, so the emission peaks at 1.73 eV. Of that relaxation, 0.36 eV is the correction for the cell's size, mostly for the ions' polarisation beyond it. The motion and its forces are only those within the cell. By the forces that set off that motion, the phonons' mean energy is 63 meV, and so the Huang–Rhys factor is 15. That makes the band 0.58 eV wide at half its height in the cold, and 0.63 eV at 300 K. The two states' parabolas cross 0.78 eV up, which is the classical barrier to capture without light. Any error in HSE06's gap passes into these energies.", "These further numbers aren't settled. By r²SCAN's own states, at +2, +1, 0, −1, −3 and −4, (+1/0) lies 1.04 eV inside the conduction band."]}, "run_times": {"this_property": ["Our DFT code, r²SCAN single point (50 atoms, 16 k-points): 30 s on 4 vCPUs (AMD EPYC).", "Our DFT code, HSE06 single point with band energies (50 atoms, 8 k-points, bands at 1 k-point): 5.7 min on 16 vCPUs (AMD EPYC).", "Our DFT code, r²SCAN single point with band energies (50 atoms, 32 k-points, bands at 4 k-points): 14 s on 16 vCPUs (AMD EPYC).", "Our DFT code, r²SCAN DFPT Γ-point phonons, permittivity and Born charges with their ground state (50 atoms, 16 k-points, further k-points of its own for the field's response): 5.0 min on 16 vCPUs (AMD EPYC).", "pydefect, finite-size charge corrections, 33 runs: 2 to 3 s each on 4 vCPUs, summing to 80 s.", "Its runs, timed or not, include those on the perfect crystal, and any on an element, but not those behind its hull of competing phases."]}}